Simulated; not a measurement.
{"formula": "In4(P2S6)3", "space_group": "P2_1/c", "property": "relaxed structure and ground state", "method": {"name": "r²SCAN", "program": "ABINIT 10.8.3", "in_general": "The crystal is relaxed with density functional theory in ABINIT, a plane-wave PAW code, using r²SCAN, a meta-GGA functional, with spin. DFT starts from a learned potential's guess (PET-MAD or PET-OMat) where that lies near the starting structure, and from the starting structure too where the guess goes far. A few collinear magnetic orders are tried wherever a moment survives, and the relaxation keeps the starting symmetry unless such an order lowers it. All this is at 0 K, for perfectly ordered crystals, without zero-point energy, spin–orbit coupling, a Hubbard U or long-range dispersion forces. ABINIT's PAW files are the JTH set, which was made with PBE."}, "notes": ["Its formula, as written here, counts as 2 formula units."], "values": {"volume_Å3_per_atom": 23.67, "density_g_per_cm3": 3.06, "formation_energy_eV_per_atom": -0.483, "band_gap_eV": 1.88, "least_direct_gap_eV": 1.92, "magnetic_order": "none"}, "structure": {"cell": {"a": 7.096, "b": 10.607, "c": 18.397, "beta": 106.82}, "sites": [["In", "4e", 0.0004, 0.1493, 0.3243], ["In", "4e", 0.0021, 0.1789, 0.0102], ["P", "4e", 0.1633, 0.008, 0.8529], ["P", "4e", 0.1647, 0.5128, 0.6851], ["P", "4e", 0.1641, 0.0037, 0.5151], ["S", "4e", 0.237, 0.5048, 0.5835], ["S", "4e", 0.2388, 0.5091, 0.9182], ["S", "4e", 0.2367, 0.1732, 0.9141], ["S", "4e", 0.2476, 0.0152, 0.7578], ["S", "4e", 0.2422, 0.6568, 0.0802], ["S", "4e", 0.2495, 0.6506, 0.4138], ["S", "4e", 0.2491, 0.6733, 0.743], ["S", "4e", 0.2514, 0.1465, 0.2444], ["S", "4e", 0.2508, 0.1551, 0.583]], "relaxed_in": "r²SCAN", "starting_structure": "a measured one from the Crystallography Open Database", "before_relaxation": {"space_group": "P2_1/c", "cell": {"a": 6.842, "b": 10.528, "c": 18.266, "beta": 107.67}, "sites": [["In", "4e", 0.0017, 0.1505, 0.3237], ["In", "4e", 0.0024, 0.1801, 0.012], ["P", "4e", 0.1702, 0.008, 0.8538], ["P", "4e", 0.1697, 0.5129, 0.6851], ["P", "4e", 0.1706, 0.0023, 0.5161], ["S", "4e", 0.2454, 0.5045, 0.5837], ["S", "4e", 0.2462, 0.5104, 0.918], ["S", "4e", 0.2476, 0.1735, 0.9162], ["S", "4e", 0.2523, 0.0173, 0.7567], ["S", "4e", 0.2518, 0.6574, 0.0814], ["S", "4e", 0.259, 0.6532, 0.4138], ["S", "4e", 0.2588, 0.674, 0.7457], ["S", "4e", 0.261, 0.149, 0.2445], ["S", "4e", 0.2622, 0.155, 0.5847]]}}, "measured": ["Measured at an unlisted temperature: a = 6.842 Å, b = 10.528 Å, c = 18.266 Å and β = 107.67° (Diehl and Carpentier, Acta Crystallographica B 34, 1097, 1978; COD 2106499). The relaxed volume is 5.7% larger. In the measured cell, the relaxed fractional coordinates put every atom within 0.08 Å of its measured place."], "notes_on_the_results": {"notes": ["Relaxed In₄(P₂S₆)₃ (its formula unit is taken as In₂P₃S₉): space group P2_1/c, 56 atoms in the primitive cell, 23.67 Å³ per atom, 3.06 g/cm³", "Neighbours: In1 and In2 have 6 S at 2.58 to 2.79 Å [InS₆ octahedron, angles 80 to 106°]. P1, P2 and P3 have 3 S at 2.01 to 2.08 Å and 1 P at 2.23 Å. S1, S3 and S5 have 1 P at 2.06 to 2.08 Å and 2 In at 2.66 to 2.79 Å. S2, S4, S6, S7, S8 and S9 have 1 P at 2.01 to 2.02 Å and 1 In at 2.58 to 2.64 Å (P–S–In 99 to 107°). The shortest In–In distance is 3.81 Å.", "The strongest bonds, judged by their lengths, form layers, and the shortest contact between those is S–S at 3.95 Å.", "Formation energy: −0.483 eV per atom, from fcc In (space group Fm-3m), black P (space group Cmce; measured enthalpies usually start from red P or else from white P, which lies higher) and orthorhombic S₈ (space group Fddd).", "Magnetism: no moments survive from a start with parallel spins.", "Band gap (r²SCAN): 1.88 eV, indirect, from the zone-boundary point k = (0.5, 0, 0) to Γ. The least direct gap is 1.92 eV, at Γ. Here k is in the reciprocal axes of the conventional cell."]}, "run_times": {"this_calculation": ["The learned potential PET-MAD, first guess at the structure, which DFT may not use (56 atoms): 12 s on 4 vCPUs (Intel Xeon).", "ABINIT, r²SCAN single point (56 atoms, 4 k-points, spin-polarised, light settings): 23 min on 16 vCPUs (Intel Xeon).", "The learned potential PET-OMat, finite-difference Hessian to precondition DFT's relaxation, 2 runs (56 atoms): 17 to 29 s each on 4 vCPUs (AMD EPYC).", "ABINIT, r²SCAN relaxation, 2 runs (56 atoms): 89 min (4 k-points, 4 steps) and 1.7 h (20 k-points, 3 steps) on 16 vCPUs (Intel Xeon).", "ABINIT, r²SCAN single point with band energies (56 atoms, 12 k-points, bands at 45 k-points): 48 min on 16 vCPUs (Intel Xeon).", "Together these used 69 vCPU-hours."]}}